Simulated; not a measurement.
{"formula": "Dy2S2IBr", "space_group": "Pmm2", "property": "one free layer's structure and bands, and the energy to peel it off the crystal", "method": {"name": "r²SCAN+rVV10, with HSE06 for the gap that is marked so", "program": "our DFT code", "known_error": "In our tests its exfoliation energies lay within the wide scatter of measurements for three crystals and 35% under the one measurement for a fourth, the gaps of 11 monolayers were on average a fifth narrower than tunnelling spectra give on a substrate (which itself narrows them), and the ionisation energies of three dichalcogenides were within 0.15 eV of the usual values on a substrate, so that with the narrow gaps their affinities came out 0.4 to 0.6 eV too large, while wide-gap BN's ionisation energy was 1.5 eV too small. Those tests were all without HSE06."}, "notes": ["The layer is polar, so its ionisation energies and affinities are for its lower face and then its upper one, by the heights in its structure.", "The band edges leave out the 4f levels of Dy, which may really lie in the gap and set the ionisation energy or the affinity.", "The layer's values leave out spin–orbit coupling, which can narrow a gap by several tenths of an eV, and move its edges, where they have I states.", "The shortest contact between the crystal's layers is I–Br.", "The layer was relaxed with about 14 Å of vacuum between its images, keeping its symmetry, and wasn't tested for distortions or unstable vibrations. Its cell is converged to about 0.3% by its stress, with any steps made between relaxations in fixed cells.", "The space group and the ground state are the bulk crystal's, as are the sizes of the errors in the later notes, though their warnings about the method hold for the layer too.", "The remaining notes are on the crystal's structure and ground state.", "Dy is calculated as trivalent, with its 4f electrons held in the core, so their moment and levels are left out. Its PAW file is pslibrary's, regenerated with an added f projector that was set by agreement with VASP.", "The gap in r²SCAN+rVV10 is usually too narrow, but the 4f levels that are left out, above all Pr's and Tb's, can really lie inside a wide gap, and make the real one narrower still.", "With spin–orbit coupling a gap in r²SCAN+rVV10 is usually too narrow, so it needn't be nearer the real one than the gap without.", "The ground state's values with spin–orbit coupling are our DFT code's without it, plus the changes that VASP finds in r²SCAN, since our DFT code can't add it with our PAW files that hold 4f electrons in the core."], "caution": "Some of these results are doubtful; see the notes after them.", "values": {"exfoliation_energy_meV_per_Å2": 12.4, "exfoliation_energy_meV_per_atom": 45, "layer_band_gap_eV": 3.16, "layer_gap_is_direct": true, "layer_valence_top_at": "Γ", "layer_conduction_bottom_at": "Γ", "layer_band_gap_hse06_eV": 3.71, "layer_ionisation_energy_eV": [6.94, 6.93], "layer_electron_affinity_eV": [3.78, 3.77], "layer_step_in_vacuum_level_eV": 0.01, "layer_magnetic_order_without_4f_moments": "none", "layer_thickness_between_outermost_nuclei_Å": 6.43, "layer_strain_when_freed_percent": -0.3, "layer_spacing_in_the_crystal_Å": 8.57, "shortest_contact_between_layers_Å": 4.02}, "structure": {"free_layer": {"layer_group_in_its_standard_setting": "pmm2", "cell": {"a": 4.09, "b": 5.325, "gamma": 90.0}, "columns": ["element", "x", "y", "height_Å"], "atoms": [["Dy", 0.0, 0.0, -1.281], ["Dy", 0.5, 0.5, 0.997], ["S", 0.0, 0.5, -0.809], ["S", 0.5, 0.0, 0.538], ["I", 0.0, 0.5, 3.215], ["Br", 0.5, 0.0, -3.215]], "relaxed_in": "r²SCAN+rVV10"}, "bulk_crystal": {"cell": {"a": 4.103, "b": 5.342, "c": 8.573}, "sites": [["Dy", "1a", 0, 0, 0], ["Dy", "1d", 0.5, 0.5, 0.2616], ["S", "1b", 0, 0.5, 0.0518], ["S", "1c", 0.5, 0, 0.2118], ["I", "1b", 0, 0.5, 0.5195], ["Br", "1c", 0.5, 0, 0.776]], "relaxed_in": "r²SCAN+rVV10", "starting_structure": "a calculated one from the Open Quantum Materials Database"}}, "ground_state": {"method": "r²SCAN+rVV10", "program": "our DFT code", "energy_above_hull_meV_per_atom": 5, "magnetic_order_without_4f_moments": "none"}, "notes_on_the_results": {"notes": ["Where the edges lie is less sure than the gap, since other valleys may come close.", "In HSE06, by our DFT code, at the same positions and without spin–orbit coupling or a dipole correction, the layer's gap is 3.71 eV, direct or nearly so. The crystal's gap in HSE06 is 3.54 eV.", "The remaining notes are on the crystal's structure and ground state.", "The ground state's band edges weren't searched for again with spin–orbit coupling, so its gap with that may be too wide."]}, "run_times": {"this_property": ["Our DFT code, r²SCAN+rVV10 single point, 5 runs (6 atoms): from 11 s (30 k-points, cell with vacuum) to 16 s (120 k-points) on 4 vCPUs (Intel Xeon), summing to 71 s.", "Our DFT code, r²SCAN+rVV10 relaxation in a fixed cell, 4 runs (6 atoms, 30 k-points, cell with vacuum): from 17 s to 24 s (both of those: 4 steps) on 4 vCPUs (Intel Xeon), summing to 80 s.", "Our DFT code, r²SCAN+rVV10 single point with band energies, 2 runs (6 atoms, 30 k-points, cell with vacuum): 13 s (bands at 8 k-points) and 27 s (bands at 51 k-points) on 4 vCPUs (Intel Xeon).", "Our DFT code, HSE06 single point with band energies, 2 runs (6 atoms): 64 s (64 k-points, bands at 4 k-points) and 2.5 min (18 k-points, bands at 5 k-points, cell with vacuum) on 16 vCPUs (Intel Xeon).", "Together these used 71 vCPU-minutes."]}}